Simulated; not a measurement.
{"formula": "LaCdB5O10", "space_group": "P2_1/c", "property": "elastic stiffness", "method": {"name": "r²SCAN, from the stresses under strains of about 1% with the atoms relaxed, at 0 K", "program": "dft", "known_error": "In our tests of r²SCAN on semiconductors and insulators without moments, the bulk modulus was typically 6% from the measured one (167 crystals), and the shear modulus 4%, mostly too high (57)."}, "notes": ["The constants are the independent ones, in Voigt's notation, with x along a and y in the plane of a and b.", "The first three moduli are a polycrystal's, as Hill's means of Reuss's and Voigt's bounds, and they give the sound speeds and the Debye temperature. The hydrostatic bulk modulus is a single crystal's, in the limit of zero pressure. The minimum conductivity is Cahill's estimate of what vibrations alone would carry in the same solid fully disordered, at high temperature, and isn't the crystal's.", "An elastically stable crystal can still have unstable vibrations.", "The remaining notes are on the crystal's structure and ground state.", "The gap in r²SCAN is typically 20 to 30% too narrow, by our tests."], "structure": {"cell": {"a": 8.786, "b": 7.904, "c": 12.904, "beta": 131.67}, "sites": [["La", "4e", 0.0435, 0.1772, 0.234], ["Cd", "4e", 0.485, 0.5903, 0.876], ["B", "4e", 0.0847, 0.6729, 0.6012], ["B", "4e", 0.1478, 0.6032, 0.9996], ["B", "4e", 0.2745, 0.0304, 0.0567], ["B", "4e", 0.3405, 0.5795, 0.257], ["B", "4e", 0.4755, 0.1747, 0.908], ["O", "4e", 0.0242, 0.7301, 0.9823], ["O", "4e", 0.0949, 0.1098, 0.9228], ["O", "4e", 0.1259, 0.5533, 0.8902], ["O", "4e", 0.1989, 0.7149, 0.2272], ["O", "4e", 0.2213, 0.5297, 0.6383], ["O", "4e", 0.2954, 0.535, 0.1282], ["O", "4e", 0.313, 0.0744, 0.8067], ["O", "4e", 0.3279, 0.6205, 0.5148], ["O", "4e", 0.4233, 0.1693, 0.4226], ["O", "4e", 0.4501, 0.1416, 0.1408]], "relaxed_in": "r²SCAN", "starting_structure": "a measured one from the Crystallography Open Database"}, "values": {"bulk_modulus_GPa": 149, "shear_modulus_GPa": 63.8, "young_modulus_GPa": 168, "poisson_ratio": 0.31, "elastically_stable": true, "elastic_constants_GPa": {"C11": 198, "C12": 106, "C13": 135, "C22": 250, "C23": 104, "C33": 233, "C44": 84.2, "C55": 71.4, "C66": 77.9, "C15": 39.3, "C25": 6.3, "C35": 5.5, "C46": 12.3}, "density_g_per_cm3": 4.62, "hydrostatic_bulk_modulus_GPa": 145, "bulk_modulus_bounds_GPa": [145, 152], "shear_modulus_bounds_GPa": [58.6, 69.1], "universal_anisotropy_index": 0.94, "bulk_over_shear_modulus": 2.33, "young_moduli_along_x_y_z_GPa": [92.0, 184, 130], "linear_compressibilities_along_x_y_z_per_TPa": [3.4, 1.99, 1.49], "longitudinal_sound_speed_km_per_s": 7.12, "transverse_sound_speed_km_per_s": 3.72, "mean_sound_speed_km_per_s": 4.16, "debye_temperature_K": 578, "minimum_lattice_thermal_conductivity_W_per_m_K": 1.8}, "ground_state": {"method": "r²SCAN", "program": "dft", "energy_above_hull_meV_per_atom": 0, "magnetic_order": "none"}, "run_times": {"this_property": ["r²SCAN relaxation in a fixed cell for the elastic constants, 9 runs (68 atoms, 36 k-points): from 31 s (5 steps) to 1.9 min (6 steps) on 16 vCPUs, summing to 11 min."]}}